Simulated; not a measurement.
{"material": "P2₁/m ZrTe₃(10-1) on P4₂/mnm Ti₂N(210)", "family": "joints between two conductors", "design": {"substrate": "Ti2N", "film": "ZrTe3", "fit": 1}, "method": "One abrupt interface between two stoichiometric slabs in vacuum, at 0 K, with the film strained to the substrate. Each crystal was relaxed beforehand in r²SCAN+rVV10 in VASP. The learned potential PET-MAD ranked its faces and endings, and with D3 chose the arrangement, and but for a ferromagnet set the film's thinning and inner displacements and each slab's far face, which DFT holds as they are. r²SCAN+rVV10 in our DFT code (PAW, 480 eV, dipole correction) relaxed up to 6 Å on each side of the interface, and the same atoms of each slab alone, for up to three pairs of endings. The values are those of the pair with the highest work of separation less what its two cuts cost in the potential.", "check_against_measurements": {"summary": "The works were compared with published values for 30 pairs. The 6 pairs of solid elements, whose values rest on estimated surface energies, were 0.27 J/m² off (root mean square), but the 24 of a metal on a carbide, nitride or boride, mostly measured as liquid drops and then raised by 28% (the median by which the solid metals' calculated surface energies exceed their liquids' measured surface tensions), were 1.3 J/m² too high on average, and their differences hardly beat predicting none (1.15 against 1.26 J/m²). The work functions of 41 faces, nearly all of elements, were 0.31 eV off, and 0.11 eV too low on average. Works between other compounds, and the distance, are unchecked. About a fifth of the library was added after this comparison: most of its magnets, ordered alloys and semimetals, every crystal of over 24 atoms, and those with Pr, Nd or a noble gas.", "properties": {"work of separation": {"bar": "missed, with an error in a change of 1.18 J/m², against a bar of 0.45 and 1.44 for predicting no change", "least_change_taken_as_resolved": "1.45 J/m²"}, "contact potential": {"bar": "missed, with an error in a change of 0.41 eV, against a bar of 0.30 and 0.82 for predicting no change", "least_change_taken_as_resolved": "0.45 eV"}}}, "warnings": ["Nothing tests whether the two crystals would react, or whether this interface could be grown. Other faces, endings or oxygen contents can give very different values."], "caution": "Some of these results are doubtful; see the notes after them.", "substrate": {"formula": "Ti2N", "space_group": "P4_2/mnm", "lattice_lengths_A": [4.933, 4.933, 3.024], "face": "(210)", "cells_in_the_ending": 1, "outer_planes_before_relaxing": "Ti₂, TiN at 0.6 Å, Ti at 0.9 Å, N at 1.6 Å", "bare_work_function_eV": 4.06}, "film": {"formula": "ZrTe3", "space_group": "P2_1/m", "lattice_lengths_A": [5.916, 3.972, 10.22], "face": "(10-1)", "cells_in_the_ending": 1, "outer_planes_before_relaxing": "Te₃, Zr at 0.9 Å, Zr at 2.2 Å, Te₃ at 2.9 Å", "bare_work_function_eV": 4.61}, "fit": "3 cells of ZrTe₃(10-1) on 4 of Ti₂N(210), with [101] along [1-20], in 133.4 Å² and 216 atoms; the film is strained by +1.5% and −0.6% in the plane and +0.4% along its normal", "values": {"work_of_separation_J_per_m2": 2.52, "shortest_distance_across_A": 2.31, "contact_potential_eV": 0.55}, "standard_errors": {"work_of_separation_J_per_m2": 0.07, "contact_potential_eV": 0.09, "shortest_distance_across_A": 0.16}, "definitions": {"work_of_separation_J_per_m2": "The energy to part the interface into two relaxed slabs, with the film still strained.", "shortest_distance_across_A": "The shortest distance between an atom of the substrate and one of the film.", "contact_potential_eV": "The film's work function less the substrate's, on the bare faces that join.", "standard_errors": "Rough allowances for tied endings, a field in a slab or charge in r²SCAN's bands. They aren't statistical, and leave out the method's own error."}, "search": ["the learned potential PET-MAD, with D3's dispersion, relaxed 32 placings of 2 pairs of endings, and has a work of separation of 2.72 J/m² for this one", "Ti₂N ends, before relaxing and in one cell of its face, in Ti₂, TiN at 0.6 Å, Ti at 0.9 Å, N at 1.6 Å", "ZrTe₃ ends, before relaxing and in one cell of its face, in Te₃, Zr at 0.9 Å, Zr at 2.2 Å, Te₃ at 2.9 Å"], "other_endings": ["in the same DFT with Ti₂N ending in N, Ti₂ at 0.8 Å, TiN at 1.2 Å, Ti at 1.6 Å, which ranks 0.15 J/m² behind: contact potential +0.73 eV and work of separation 2.38 J/m²", "another pair of endings ties with the first, in this ranking or in the potential's alone, so its values could have come first"], "bonding": "shortest distance across 2.31 Å (Zr–N, the film's atom first); contacts within 1.17 times their covalent radii and 0.7 Å of both atoms' shortest: Zr–N 1.5 per nm² at 2.31 Å, Te–Ti 22.5 per nm² at 2.62–3.17 Å, Zr–Ti 0.7 per nm² at 3.56 Å", "structure": {"cell_A": [[0.0, 11.031, 0.0], [-12.094, 0.0, 0.0], [0.0, 0.0, 40.96]], "symbols": "N Ti Ti N Ti Ti N Ti Ti N Ti Ti N Ti Ti N Ti Ti N Ti Ti N Ti Ti N Ti Ti N Ti Ti N Ti Ti N Ti Ti N Ti Ti N Ti Ti N Ti Ti N Ti Ti N Ti Ti N Ti Ti N Ti Ti N Ti Ti N Ti Ti N Ti Ti N Ti Ti N Ti Ti N Ti Ti N Ti Ti N Ti Ti N Ti Ti N Ti Ti N Ti Ti N Ti Ti N Ti Ti N Ti Ti N Ti Ti N Ti Ti N Ti Ti N Ti Ti N Ti Ti N Ti Ti N Ti Ti N Ti Ti N Ti Ti N Ti Ti N Ti Ti N Ti Ti N Ti Ti N Ti Ti N Ti Ti Te Te Te Zr Zr Te Te Te Te Te Te Zr Zr Te Te Te Te Te Te Zr Zr Te Te Te Te Te Te Zr Zr Te Te Te Te Te Te Zr Zr Te Te Te Te Te Te Zr Zr Te Te Te Te Te Te Zr Zr Te Te Te Te Te Te Zr Zr Te Te Te Te Te Te Zr Zr Te Te Te", "substrate_atoms": 144, "positions_from_the_learned_potential_A": [[-7.56, 3.31, 6.66], [-7.56, 1.46, 7.15], [-9.07, 7.25, 7.19], [-9.07, 0.14, 7.25], [-9.07, 4.21, 7.38], [-7.56, 9.79, 7.74], [-7.56, 7.79, 8.37], [-7.56, 5.87, 9.24], [-9.07, 0.58, 9.36], [-9.07, 4.44, 9.48], [-9.07, 8.3, 9.73], [-7.56, 3.05, 9.87], [-7.56, 1.11, 10.66], [-7.56, 10.18, 11.34], [-9.07, 5.01, 11.49], [-9.07, 8.82, 11.72], [-9.07, 1.55, 11.96], [-7.56, 7.48, 12.17], [-7.56, 5.52, 12.82], [-7.56, 3.55, 13.48], [-9.06, 9.41, 13.71], [-9.07, 2.19, 13.92], [-9.07, 6.01, 14.14], [-7.56, 0.81, 14.31], [-7.56, 9.89, 15.04], [-7.56, 7.94, 15.83], [-9.08, 2.68, 15.92], [-9.07, 6.55, 16.13], [-9.06, 10.45, 16.34], [-7.56, 5.14, 16.46], [-7.56, 3.17, 17.22], [-7.56, 1.2, 18.05], [-9.01, 6.92, 18.14], [-9.13, 10.83, 18.49], [-9.06, 3.68, 18.47], [-7.56, 9.55, 18.6], [-4.54, 3.31, 6.66], [-4.54, 1.46, 7.15], [-6.04, 7.25, 7.19], [-6.05, 0.14, 7.25], [-6.05, 4.21, 7.38], [-4.54, 9.79, 7.74], [-4.53, 7.79, 8.37], [-4.54, 5.87, 9.24], [-6.05, 0.58, 9.36], [-6.05, 4.44, 9.48], [-6.05, 8.3, 9.73], [-4.54, 3.05, 9.87], [-4.53, 1.11, 10.66], [-4.54, 10.18, 11.34], [-6.05, 5.01, 11.49], [-6.05, 8.82, 11.72], [-6.05, 1.55, 11.96], [-4.54, 7.48, 12.17], [-4.54, 5.52, 12.82], [-4.54, 3.55, 13.48], [-6.05, 9.41, 13.71], [-6.05, 2.19, 13.92], [-6.05, 6.01, 14.14], [-4.54, 0.82, 14.3], [-4.55, 9.89, 15.01], [-4.53, 7.94, 15.82], [-6.04, 2.68, 15.92], [-6.05, 6.55, 16.13], [-6.06, 10.45, 16.34], [-4.54, 5.13, 16.42], [-4.52, 3.19, 17.28], [-4.49, 1.18, 17.96], [-6.11, 6.93, 18.14], [-5.99, 10.84, 18.49], [-6.07, 3.68, 18.47], [-4.5, 9.45, 18.41], [-1.51, 3.31, 6.66], [-1.51, 1.46, 7.15], [-3.02, 7.25, 7.19], [-3.02, 0.14, 7.25], [-3.02, 4.21, 7.38], [-1.51, 9.79, 7.74], [-1.51, 7.79, 8.37], [-1.51, 5.87, 9.24], [-3.02, 0.58, 9.36], [-3.02, 4.44, 9.48], [-3.02, 8.3, 9.73], [-1.51, 3.05, 9.87], [-1.51, 1.11, 10.66], [-1.51, 10.18, 11.34], [-3.02, 5.01, 11.49], [-3.02, 8.82, 11.72], [-3.02, 1.55, 11.96], [-1.51, 7.48, 12.17], [-1.51, 5.52, 12.82], [-1.51, 3.55, 13.48], [-3.03, 9.39, 13.7], [-3.02, 2.19, 13.92], [-3.02, 6.02, 14.15], [-1.51, 0.81, 14.27], [-1.51, 9.87, 14.99], [-1.51, 7.94, 15.87], [-3.0, 2.68, 15.94], [-3.03, 6.55, 16.18], [-3.02, 10.44, 16.23], [-1.51, 5.14, 16.44], [-1.51, 3.2, 17.34], [-1.51, 1.19, 18.19], [-3.08, 6.89, 18.22], [-2.98, 10.76, 18.18], [-3.04, 3.82, 18.52], [-1.51, 9.48, 18.65], [-10.58, 3.31, 6.66], [-10.58, 1.46, 7.15], [-12.09, 7.25, 7.19], [-0.0, 0.14, 7.25], [-0.0, 4.21, 7.38], [-10.58, 9.79, 7.74], [-10.58, 7.79, 8.37], [-10.58, 5.87, 9.24], [-12.09, 0.58, 9.36], [-0.0, 4.44, 9.48], [-0.0, 8.3, 9.73], [-10.58, 3.05, 9.87], [-10.58, 1.11, 10.66], [-10.58, 10.18, 11.34], [-0.0, 5.01, 11.49], [0.0, 8.82, 11.72], [0.0, 1.55, 11.96], [-10.58, 7.48, 12.17], [-10.58, 5.52, 12.82], [-10.58, 3.55, 13.48], [-12.09, 9.39, 13.7], [-0.0, 2.19, 13.92], [-0.0, 6.02, 14.15], [-10.58, 0.82, 14.3], [-10.56, 9.89, 15.01], [-10.58, 7.94, 15.82], [-0.03, 2.68, 15.94], [-12.09, 6.55, 16.18], [-0.0, 10.43, 16.23], [-10.58, 5.13, 16.42], [-10.6, 3.19, 17.28], [-10.63, 1.18, 17.95], [-12.03, 6.89, 18.22], [-0.04, 10.76, 18.18], [-12.08, 3.82, 18.52], [-10.62, 9.45, 18.41], [-1.51, 3.43, 34.3], [-3.52, 6.5, 34.07], [-1.51, 10.66, 34.29], [-3.52, 1.58, 33.27], [-1.5, 5.59, 32.1], [-3.52, 7.71, 31.6], [-1.51, 0.2, 31.58], [-3.52, 3.63, 31.11], [-1.51, 5.81, 28.95], [-3.52, 9.07, 28.67], [-1.51, 1.73, 28.67], [-3.52, 3.81, 28.06], [-1.51, 8.05, 26.71], [-3.52, 10.13, 26.1], [-1.51, 2.79, 26.1], [-3.52, 6.04, 25.82], [-1.51, 8.19, 23.66], [-3.82, 0.35, 23.29], [-1.5, 4.09, 23.31], [-3.48, 6.15, 22.78], [-1.51, 10.81, 21.76], [-3.35, 1.91, 20.45], [-1.51, 5.57, 20.16], [-3.4, 8.71, 20.7], [-5.54, 3.43, 34.3], [-7.55, 6.5, 34.07], [-5.54, 10.66, 34.29], [-7.55, 1.58, 33.27], [-5.53, 5.59, 32.1], [-7.55, 7.71, 31.6], [-5.54, 0.2, 31.58], [-7.55, 3.63, 31.11], [-5.54, 5.81, 28.95], [-7.55, 9.07, 28.67], [-5.54, 1.73, 28.67], [-7.55, 3.81, 28.06], [-5.54, 8.05, 26.71], [-7.55, 10.13, 26.1], [-5.54, 2.79, 26.1], [-7.55, 6.04, 25.82], [-5.53, 8.03, 23.65], [-7.55, 11.0, 22.93], [-5.49, 4.06, 23.28], [-7.54, 6.03, 22.95], [-5.76, 0.18, 20.76], [-7.56, 2.54, 20.56], [-4.86, 5.47, 20.09], [-7.56, 7.74, 20.48], [-9.57, 3.43, 34.3], [-11.58, 6.5, 34.07], [-9.57, 10.66, 34.29], [-11.59, 1.58, 33.27], [-9.56, 5.59, 32.1], [-11.58, 7.71, 31.6], [-9.57, 0.2, 31.58], [-11.58, 3.63, 31.11], [-9.57, 5.81, 28.95], [-11.58, 9.07, 28.67], [-9.57, 1.73, 28.67], [-11.58, 3.81, 28.06], [-9.57, 8.05, 26.71], [-11.58, 10.13, 26.1], [-9.57, 2.79, 26.1], [-11.58, 6.04, 25.82], [-9.57, 8.03, 23.65], [-11.28, 0.34, 23.29], [-9.61, 4.07, 23.29], [-11.62, 6.15, 22.78], [-9.35, 0.16, 20.77], [-11.76, 1.91, 20.45], [-10.26, 5.47, 20.09], [-11.71, 8.7, 20.7]], "relaxed_positions_A": [[-7.56, 3.31, 6.66], [-7.56, 1.46, 7.15], [-9.07, 7.25, 7.19], [-9.07, 0.14, 7.25], [-9.07, 4.21, 7.38], [-7.56, 9.79, 7.74], [-7.56, 7.79, 8.37], [-7.56, 5.87, 9.24], [-9.07, 0.58, 9.36], [-9.07, 4.44, 9.48], [-9.07, 8.3, 9.73], [-7.56, 3.05, 9.87], [-7.56, 1.11, 10.66], [-7.56, 10.18, 11.34], [-9.07, 5.01, 11.49], [-9.07, 8.82, 11.72], [-9.07, 1.55, 11.96], [-7.56, 7.48, 12.17], [-7.56, 5.52, 12.82], [-7.56, 3.55, 13.48], [-9.07, 9.42, 13.72], [-9.07, 2.2, 13.93], [-9.07, 6.01, 14.15], [-7.56, 0.82, 14.31], [-7.56, 9.91, 15.03], [-7.56, 7.96, 15.83], [-9.07, 2.72, 15.93], [-9.07, 6.58, 16.13], [-9.06, 10.47, 16.35], [-7.56, 5.17, 16.47], [-7.56, 3.2, 17.23], [-7.56, 1.24, 18.05], [-9.01, 6.95, 18.13], [-9.12, 10.88, 18.51], [-9.04, 3.74, 18.5], [-7.56, 9.57, 18.57], [-4.54, 3.31, 6.66], [-4.54, 1.46, 7.15], [-6.04, 7.25, 7.19], [-6.05, 0.14, 7.25], [-6.05, 4.21, 7.38], [-4.54, 9.79, 7.74], [-4.53, 7.79, 8.37], [-4.54, 5.87, 9.24], [-6.05, 0.58, 9.36], [-6.05, 4.44, 9.48], [-6.05, 8.3, 9.73], [-4.54, 3.05, 9.87], [-4.53, 1.11, 10.66], [-4.54, 10.18, 11.34], [-6.05, 5.01, 11.49], [-6.05, 8.82, 11.72], [-6.05, 1.55, 11.96], [-4.54, 7.48, 12.17], [-4.54, 5.52, 12.82], [-4.54, 3.55, 13.48], [-6.05, 9.42, 13.72], [-6.05, 2.2, 13.93], [-6.04, 6.01, 14.15], [-4.53, 0.83, 14.31], [-4.56, 9.9, 15.01], [-4.53, 7.95, 15.81], [-6.04, 2.72, 15.93], [-6.05, 6.58, 16.13], [-6.06, 10.47, 16.35], [-4.53, 5.18, 16.46], [-4.53, 3.23, 17.3], [-4.49, 1.21, 17.95], [-6.11, 6.95, 18.13], [-5.99, 10.88, 18.51], [-6.07, 3.74, 18.5], [-4.51, 9.5, 18.45], [-1.51, 3.31, 6.66], [-1.51, 1.46, 7.15], [-3.02, 7.25, 7.19], [-3.02, 0.14, 7.25], [-3.02, 4.21, 7.38], [-1.51, 9.79, 7.74], [-1.51, 7.79, 8.37], [-1.51, 5.87, 9.24], [-3.02, 0.58, 9.36], [-3.02, 4.44, 9.48], [-3.02, 8.3, 9.73], [-1.51, 3.05, 9.87], [-1.51, 1.11, 10.66], [-1.51, 10.18, 11.34], [-3.02, 5.01, 11.49], [-3.02, 8.82, 11.72], [-3.02, 1.55, 11.96], [-1.51, 7.48, 12.17], [-1.51, 5.52, 12.82], [-1.51, 3.55, 13.48], [-3.03, 9.41, 13.7], [-3.02, 2.2, 13.94], [-3.02, 6.01, 14.17], [-1.51, 0.83, 14.3], [-1.51, 9.88, 14.99], [-1.51, 7.96, 15.85], [-3.01, 2.75, 15.96], [-3.03, 6.58, 16.17], [-3.03, 10.42, 16.26], [-1.51, 5.19, 16.48], [-1.51, 3.24, 17.33], [-1.51, 1.24, 18.11], [-3.09, 6.97, 18.2], [-2.98, 10.81, 18.21], [-3.03, 3.86, 18.56], [-1.51, 9.52, 18.64], [-10.58, 3.31, 6.66], [-10.58, 1.46, 7.15], [-12.09, 7.25, 7.19], [-0.0, 0.14, 7.25], [-0.0, 4.21, 7.38], [-10.58, 9.79, 7.74], [-10.58, 7.79, 8.37], [-10.58, 5.87, 9.24], [-12.09, 0.58, 9.36], [0.0, 4.44, 9.48], [0.0, 8.3, 9.73], [-10.58, 3.05, 9.87], [-10.58, 1.11, 10.66], [-10.58, 10.18, 11.34], [-0.0, 5.01, 11.49], [0.0, 8.82, 11.72], [0.0, 1.55, 11.96], [-10.58, 7.48, 12.17], [-10.58, 5.52, 12.82], [-10.58, 3.55, 13.48], [-12.09, 9.41, 13.7], [-0.0, 2.2, 13.94], [-0.0, 6.01, 14.17], [-10.58, 0.83, 14.31], [-10.56, 9.9, 15.01], [-10.58, 7.95, 15.81], [-0.02, 2.75, 15.96], [-12.09, 6.58, 16.17], [0.01, 10.42, 16.26], [-10.58, 5.18, 16.46], [-10.59, 3.23, 17.3], [-10.62, 1.21, 17.95], [-12.03, 6.97, 18.2], [-0.04, 10.81, 18.21], [-12.08, 3.86, 18.56], [-10.6, 9.5, 18.45], [-1.51, 3.4, 34.44], [-3.52, 6.48, 34.21], [-1.51, 10.63, 34.44], [-3.53, 1.55, 33.41], [-1.5, 5.56, 32.24], [-3.52, 7.68, 31.74], [-1.51, 0.17, 31.72], [-3.52, 3.6, 31.25], [-1.51, 5.79, 29.09], [-3.52, 9.04, 28.81], [-1.51, 1.7, 28.81], [-3.52, 3.78, 28.2], [-1.51, 8.02, 26.85], [-3.52, 10.1, 26.24], [-1.51, 2.76, 26.24], [-3.52, 6.02, 25.96], [-1.51, 8.19, 23.76], [-3.85, 0.39, 23.37], [-1.51, 4.1, 23.41], [-3.51, 6.14, 22.9], [-1.51, 10.86, 21.94], [-3.33, 1.91, 20.46], [-1.51, 5.63, 20.18], [-3.43, 8.81, 20.76], [-5.54, 3.4, 34.44], [-7.55, 6.48, 34.21], [-5.54, 10.63, 34.44], [-7.56, 1.55, 33.41], [-5.54, 5.56, 32.24], [-7.55, 7.68, 31.74], [-5.54, 0.17, 31.72], [-7.55, 3.6, 31.25], [-5.54, 5.79, 29.09], [-7.55, 9.04, 28.81], [-5.54, 1.7, 28.81], [-7.56, 3.78, 28.2], [-5.54, 8.02, 26.85], [-7.56, 10.1, 26.24], [-5.54, 2.76, 26.24], [-7.56, 6.02, 25.96], [-5.52, 8.06, 23.75], [-7.56, 10.97, 22.9], [-5.52, 4.08, 23.35], [-7.56, 6.07, 23.12], [-5.74, 0.25, 20.77], [-7.56, 2.59, 20.58], [-4.85, 5.52, 20.12], [-7.56, 7.76, 20.47], [-9.57, 3.4, 34.44], [-11.58, 6.48, 34.21], [-9.58, 10.63, 34.44], [-11.59, 1.55, 33.41], [-9.57, 5.56, 32.24], [-11.58, 7.68, 31.74], [-9.57, 0.17, 31.72], [-11.58, 3.6, 31.25], [-9.57, 5.79, 29.09], [-11.59, 9.04, 28.81], [-9.57, 1.7, 28.81], [-11.59, 3.78, 28.2], [-9.57, 8.02, 26.85], [-11.59, 10.1, 26.24], [-9.57, 2.76, 26.24], [-11.59, 6.02, 25.96], [-9.6, 8.06, 23.75], [-11.26, 0.39, 23.37], [-9.59, 4.08, 23.35], [-11.6, 6.14, 22.9], [-9.38, 0.25, 20.77], [-11.79, 1.91, 20.46], [-10.27, 5.52, 20.12], [-11.68, 8.81, 20.76]], "largest_force_eV_per_A": 0.05}, "notes_on_the_results": {"known_limit": "The crystals have begun to react or mix, which the values include, where atoms have lost at least half of their shortest bonds to their own crystal and are bonded to the other: 1 Te of ZrTe₃ (from Zr to Ti). Where a line on other endings gives only their values, their warnings weren't printed. Such an ending may have a field, charge in its bands, next to no gap or rearranged atoms, as about half of those in a test of junctions did."}, "run_times": ["structure search with the learned potential PET-MAD and D3 (216 atoms): 528 s on 16 vCPUs (AMD EPYC).", "r²SCAN+rVV10 relaxation of a slab in our DFT code, 5 runs (72 to 216 atoms): 90 to 1,714 s each on 16 vCPUs (AMD EPYC, Intel Xeon).", "r²SCAN+rVV10 single point of a slab in our DFT code, 2 runs (216 atoms): 446 to 483 s each on 60 vCPUs (AMD EPYC).", "r²SCAN+rVV10 single point of a slab in our DFT code, 3 runs (72 to 144 atoms): 61 to 478 s each on 16 vCPUs (AMD EPYC)."]}